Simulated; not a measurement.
{"title": "F₂ breaking the Si–Ge back bond of (*Ge)(*Si)SiF₂, on Si₀.₅Ge₀.₅(100)-(2×1), with one F on each dimer atom (after 1 F₂), at site 2", "sort": "cleavage of a back bond", "process": "chemical etching, by neutral molecules or atoms in a vacuum, with no ions, light or solvent", "equation": "(*Ge)(*Si)SiF₂ + F₂(g) → (*Si)SiF₃ + *GeF", "notation": "A star marks an atom that is bound to the rest of the solid, a dot a dangling bond, and (g) one molecule or atom in the gas.", "surface": "Si₀.₅Ge₀.₅(100)-(2×1), with one F on each dimer atom. It was made from the H-ended face, with F in place of each H. The surface had already been through (*Ge)(*GeF)(*Si)SiF + F₂(g) → (*Ge)(*Si)SiF₂ + *GeF₂. Each earlier step gave the lowest such product that a search found, whatever its barrier.", "molecules": ["F₂, fluorine"], "series": [{"series": "A molecule breaks one of a surface atom's bonds (the proton's relay: none; the surface: Si₀.₅Ge₀.₅(100)-(2×1), with one F on each dimer atom; the site: 2; the bond: to *Ge (a back bond); the atom's end groups: F₂; the atom's bonds to the solid: 2; the earlier steps: 1 × F₂)", "what_changes": "the etchant", "here": "F₂"}, {"series": "A molecule breaks one of a surface atom's bonds (the etchant: F₂; the proton's relay: none; the surface: Si₀.₅Ge₀.₅(100)-(2×1), with one F on each dimer atom; the site: 2; the atom's end groups: F₂; the atom's bonds to the solid: 2; the earlier steps: 1 × F₂; the kind of bond: one to the solid)", "what_changes": "the bond", "here": "to *Ge (a back bond)"}, {"series": "A molecule breaks one of a surface atom's bonds (the etchant: F₂; the proton's relay: none; the atom's end groups: F₂; the atom's bonds to the solid: 2; the earlier steps: 1 × F₂; the kind of bond: one to the solid)", "what_changes": "the surface and its site, and where an atom has unlike bonds the one that breaks", "here": "Si₀.₅Ge₀.₅(100)-(2×1), with one F on each dimer atom; site 2; (*Ge)(*Si)SiF₂; bond to *Ge (a back bond)"}, {"series": "A molecule breaks one of a surface atom's bonds (the etchant: F₂; the proton's relay: none; the surface: Si₀.₅Ge₀.₅(100)-(2×1), with one F on each dimer atom; the site: 2; the atom's end groups at first: F; the kind of bond: one to the solid; the earlier steps' gas: F₂)", "what_changes": "the number of earlier steps on that atom, and where an atom has unlike bonds the one that breaks", "here": "1, (*Ge)(*Si)SiF₂, bond to *Ge (a back bond)"}, {"series": "A molecule breaks one of a surface atom's bonds (the etchant: X₂; the proton's relay: none; the surface: Si₀.₅Ge₀.₅(100)-(2×1), with one X on each dimer atom; the site: atom 49, (*Ge)(*Si)SiX₂; the bond: to *Ge (a back bond); the atom's end groups: X₂; the atom's bonds to the solid: 2; the earlier steps: 1 × X₂)", "what_changes": "the halogen X", "here": "F"}], "method": {"slab": "The slab was cut from the bulk crystal, with 7 atomic layers and an H-capped back. The lowest 2 layers and their H are held. For this record DFT relaxed all but the 32 held atoms of the slab's 82 (Ge₂₈Si₂₈H₁₆F₁₀), in a periodic cell of 11.07 by 11.07 Å at 90° (1.22 nm²) that is 25 Å high.", "dft": "Plane-wave PAW DFT, with a cutoff of 570 eV (around which the plane waves fade out), a 2×2 mesh of k-points shifted from Γ by 0.5 and 0.5 of a step, Gaussian smearing of 0.01 eV and a dipole correction. Each gas is one molecule in a box, at the same cutoff. Structures were converged on r²SCAN+rVV10's own forces, to 0.03 eV/Å unless a doubt says otherwise, by our optimiser, in which a learned potential only chooses the next point. Each energy is then a single point with a search for lower electronic states, magnetic ones included. The values in HSE06-D3(BJ), rev-vdW-DF2, RPBE and ωB97M-V are such single points on r²SCAN+rVV10's structures, and not those methods' own minima or saddles. RPBE has no dispersion term, so can put a state that dispersion binds, as it does a large adsorbed molecule, far too high.", "search": "Paths were searched with the potential PET-MAD (PET-MAD-S 1.6, learned from r²SCAN without spin), with D3(BJ) added. From 1 choice of reacting atoms it relaxed 80 poses with the bonds half made, tried to climb from 2 of them to saddles, and drove the bonds from 26 other starts, and found 3 paths, repeats included. One of the lowest paths was then tried in DFT. A path, or another reaction altogether, may exist. Beside those counts, a second search from 23 new starts, with another learned potential, offered DFT no further path. Paths that begin after some other reaction were refused. That was so for 19 of the first search's tries, so another reaction may come first. Products with no other broken bond were also sought from every side of the bond. A further try sought open lines along which to lead the etchant to the bond, but none looked promising in PET-MAD, so DFT followed none. The adsorbed complex was relaxed from a minimum that this try or an earlier search had met.", "zero_point_terms": "They are harmonic, from the vibrations of 11 atoms at and around the reacting bonds, with all the others held.", "warnings": "The optimiser's points go through the program's interface for dynamics, which can warn of a trajectory's energy whenever the search jumps to an unrelated structure. A real change of electronic state at a given structure shows against its single point, and is then listed as a doubt."}, "known_errors": ["Where 17 saddles from the same search were set against experiments, mostly for small molecules on silicon and metals, r²SCAN+rVV10's energy from the gas was off by 0.38 eV on average (70% of their mean size), and too low in 16. Against seven measured activation energies of eliminations from silanes, halodisilanes and germanes in the gas, r²SCAN+rVV10 with zero-point terms was off by 0.18 eV on average (8%), and missed our mark on the changes between like reactions (0.28 eV off, or about 100% of their mean size). On those molecules ωB97M-V (7%) and CCSD(T) (5%) met our marks. The highest step of one atom's removal didn't predict the measured activation energies of eight whole etches of Si and SiO₂, and missed our mark. Three of those, all by halogens or their atoms, had a stage for which no path to a stable product was found, and the other five were off by 0.8 eV on average (about 80%).", "In a random 44 steps with a whole barrier, a harder search from another seed moved that by a mean 0.04 eV (3%), and lowered no highest saddle by over 0.05 eV, but in two it found only a barrier 0.3 or 0.5 eV (5 or 48%) higher. Of eight with a partial or stray path, it lowered one by 1.05 eV (75% of those barriers' mean). Of 11 with no barrier, it gave a saddle in one. ", "Energies are electronic ones, extrapolated to no smearing, with no zero-point, thermal or entropy terms and no spin–orbit coupling. They hold for this slab and coverage, and the slab's size wasn't varied for this case.", "A surface that earlier steps prepared may not be in its lowest form. "], "doubts": ["In this step both of the molecule's halves form new bonds. A step in which one atom is taken and the rest escapes as a radical wasn't searched, and may be easier.", "The alloy is one random arrangement, with each layer half Ge and every dimer Si–Ge, whereas Ge gathers at a real face."], "reacting_bonds": {"mechanism_searched": "The reacting Si atom gains F, and the Ge atom from which it parts gains F.", "where_the_product's_search_began": "directly", "bonds_to_form": ["Si49–F83", "Ge41–F84"], "bonds_to_break": ["F83–F84", "Si49–Ge41"]}, "outcome": "No path for this step was found, so the barrier is unknown. The search ended thus: “The path has a hump, at which no saddle was found.” The product is the lowest that a separate search with the potential found, relaxed by DFT. That was the first search's, and a lower one was then found.", "values": [{"quantity": "barrier", "definition": "No path was found.", "eV": null}, {"quantity": "adsorption energy", "definition": "The energy of the adsorbed complex less that of the reactants apart. It's negative where the gas binds, before it reacts. Only places near the reacting sites were searched.", "eV": {"r²SCAN+rVV10": -0.23, "HSE06-D3(BJ)": -0.03, "rev-vdW-DF2": -0.14, "RPBE": 0.2}, "agreement": "The slab's 3 methods with dispersion agree on the sign, and span 0.20 eV, or 87% of r²SCAN+rVV10's value. RPBE, without dispersion, has the opposite sign to r²SCAN+rVV10.", "zero_point_term_to_add_eV": {"r²SCAN+rVV10": 0.03}}, {"quantity": "reaction energy", "definition": "The energy of the surface after the step less that of the reactants apart. It's negative where the step releases energy.", "eV": {"r²SCAN+rVV10": -7.09, "HSE06-D3(BJ)": -6.72, "rev-vdW-DF2": -6.62, "RPBE": -5.85, "ωB97M-V": -7.17}, "agreement": "The slab's 4 methods with dispersion agree on the sign, and span 0.55 eV, or 8% of r²SCAN+rVV10's value. RPBE, without dispersion, has the same sign as r²SCAN+rVV10.", "zero_point_term_to_add_eV": {"r²SCAN+rVV10": 0.07}}, {"quantity": "reaction energy to the lowest product found", "definition": "The same equation's energy, to the lowest product of a separate search over sites and conformers, which a learned potential proposed and DFT relaxed. No path to that product was calculated. This case's series take this value. Its route or site: directly. In it Ge41 is bonded to F84, Ge36, Ge56 and Ge33; Si49 is bonded to F81, F73, F83 and Si42; F83 is bonded to Si49; F84 is bonded to Ge41.", "eV": {"r²SCAN+rVV10": -7.22, "HSE06-D3(BJ)": -6.87, "rev-vdW-DF2": -6.75, "RPBE": -6.08, "ωB97M-V": -7.27}, "agreement": "The slab's 4 methods with dispersion agree on the sign, and span 0.52 eV, or 7% of r²SCAN+rVV10's value. RPBE, without dispersion, has the same sign as r²SCAN+rVV10."}], "states": {"about": "All of these are r²SCAN+rVV10's, unless a key names another method. An atom's number is its place in the cell, and a bonded neighbour is any atom within about 1.3 times the sum of the covalent radii, which at a saddle can be a mere contact. Energies count from the surface before the step, with any arriving gas far away. Bader's charges are left out where their basins were doubtful, and on a slab with covalent bonds between like atoms, where their signs can mislead. Löwdin's are on another scale, and are too positive by the electrons that their orbitals miss, as their mean shows. A slab's gap and edges are those of the whole thin slab at its k-points, surface states and underside included, so they aren't the material's own. Those points omit Γ, so they can overstate even the slab's gap, and serve only to compare states. Where a molecule has no bound empty level, its LUMO is a state of its box. The dipole is the whole cell's, and is positive where its positive end is on top.", "in_order": [{"state": "the surface before the step", "is": "a minimum", "lengths_Å": {"Si49–Ge41": 2.38}, "bonded_neighbours_Å": {"Ge41": "Si49 2.38, Ge33 2.43, Ge36 2.43, Ge56 2.44", "Si49": "F73 1.59, F81 1.59, Si42 2.34, Ge41 2.38"}, "loewdin_charges_e": {"Ge41": -0.12, "Si49": 1.29, "mean of all atoms": 0.04}, "gap_eV": {"r²SCAN+rVV10": 1.47, "HSE06-D3(BJ)": 1.89}, "band_edges_from_the_vacuum_eV": {"r²SCAN+rVV10": {"highest_filled": -7.02, "lowest_empty": -5.55}, "HSE06-D3(BJ)": {"highest_filled": -7.37, "lowest_empty": -5.48}}, "dipole_e_Å": -1.4}, {"state": "the arriving gas", "is": "a molecule of F₂", "lengths_Å": {"F83–F84": 1.4}, "bonded_neighbours_Å": {"F83": "F84 1.40", "F84": "F83 1.40"}, "loewdin_charges_e": {"F83": 0.02, "F84": 0.02, "mean of all atoms": 0.02}, "homo_lumo_gap_eV": {"r²SCAN+rVV10": 4.73, "HSE06-D3(BJ)": 7.19}}, {"state": "the adsorbed complex", "is": "a minimum off the path, the lowest that was found with the gas whole, which may lie at another site", "energy_eV": -0.23, "lengths_Å": {"F83–F84": 1.41, "F83–F80": 2.41, "F84–F78": 2.48}, "bonded_neighbours_Å": {"F78": "Ge54 1.75", "F80": "Ge56 1.75", "F83": "F84 1.41", "F84": "F83 1.41"}, "loewdin_charges_e": {"F78": -0.45, "F80": -0.45, "F83": 0.0, "F84": 0.01, "mean of all atoms": 0.04}, "gap_eV": {"r²SCAN+rVV10": 1.2, "HSE06-D3(BJ)": 1.9}, "dipole_e_Å": -1.39}, {"state": "the surface after the step", "is": "a minimum", "energy_eV": -7.09, "lengths_Å": {"Si49–F83": 1.62, "Ge41–F84": 1.86, "F83–F84": 2.37, "Si49–Ge41": 3.5}, "bonded_neighbours_Å": {"Ge41": "F84 1.86, Ge33 2.40, Ge56 2.44, Ge36 2.45", "Si49": "F73 1.57, F81 1.61, F83 1.62, F84 2.09, Si42 2.35", "F83": "Si49 1.62", "F84": "Ge41 1.86, Si49 2.09"}, "loewdin_charges_e": {"Ge41": 0.47, "Si49": 1.7, "F83": -0.47, "F84": -0.45, "mean of all atoms": 0.04}, "gap_eV": {"r²SCAN+rVV10": 1.65, "HSE06-D3(BJ)": 2.07}, "band_edges_from_the_vacuum_eV": {"r²SCAN+rVV10": {"highest_filled": -7.18, "lowest_empty": -5.53}, "HSE06-D3(BJ)": {"highest_filled": -7.54, "lowest_empty": -5.47}}, "dipole_e_Å": -1.49, "other_bonds_since_the_reactants": "Si49–F84 formed"}]}, "structures": {"about": "Positions in Å of the reacting groups and the atoms that hold them, with the vacuum along +z. The minima and saddles are r²SCAN+rVV10's. The slab is periodic in its plane, so two bonded atoms may be printed a cell apart.", "the surface before the step": "Ge33 2.70 5.48 12.56; Ge36 5.56 2.81 12.43; Ge41 4.17 4.11 13.94; Si42 6.96 6.91 13.80; Si49 5.54 5.62 15.15; Ge56 3.25 2.17 15.11; F73 4.60 6.61 15.96; F81 6.42 4.80 16.19", "the surface after the step": "Ge33 2.60 5.51 12.46; Ge36 5.59 2.83 12.46; Ge41 3.95 4.04 13.80; Si42 7.02 6.91 13.90; Si49 6.38 5.62 15.77; Ge56 3.24 2.13 15.16; F73 5.50 6.24 16.91; F81 7.84 5.56 16.44; F83 6.19 4.03 15.61; F84 4.54 5.51 14.78"}, "run_times": ["r²SCAN+rVV10 relaxation, with the learned potential PET-MAD choosing the steps, 14 runs (80 to 84 atoms): 42 to 346 s each on 16 vCPUs (AMD EPYC, AMD EPYC 9R45, Intel Xeon, Intel Xeon 6975P-C).", "r²SCAN+rVV10 single point, with a search for lower electronic states, 18 runs (80 to 84 atoms): 64 to 630 s each on 16 vCPUs (AMD EPYC, AMD EPYC 9755, AMD EPYC 9R45, Intel Xeon, Intel Xeon 6975P-C).", "search for the lowest product with the learned potential PET-MAD and D3(BJ), 2 runs (82 to 84 atoms): 243 to 338 s each on 16 vCPUs (AMD EPYC, Intel Xeon).", "r²SCAN+rVV10 relaxation of a molecule in the DFT code, with the learned potential PET-MAD choosing the steps (2 atoms): 16 s on 8 vCPUs (AMD EPYC).", "r²SCAN+rVV10 single point of a molecule in the DFT code, with a search for lower electronic states (2 atoms): 18 s on 8 vCPUs (AMD EPYC).", "relaxations with the learned potential PET-MAD and D3(BJ) (82 atoms): 138 s on 8 vCPUs (AMD EPYC).", "search for the step's paths with the learned potential PET-MAD and D3(BJ), 2 runs (84 atoms): 1,114 to 3,971 s each on 16 vCPUs (AMD EPYC).", "starts for a second search with the learned potential PET-MAD and D3(BJ), 2 runs (84 atoms): 248 to 322 s each on 8 vCPUs (AMD EPYC).", "searches for saddles and their ends with a learned potential, and not DFT, 2 runs (84 atoms): 77 to 194 s each on one shared H100.", "r²SCAN+rVV10 search for saddles and their ends in the DFT code, with the learned potential PET-MAD choosing the steps, 2 runs (84 atoms): 1,649 to 7,862 s each on 16 vCPUs (AMD EPYC).", "rev-vdW-DF2 single point of a molecule in the DFT code, with a search for lower electronic states (2 atoms): 8 s on 8 vCPUs (AMD EPYC).", "RPBE single point of a molecule in the DFT code, with a search for lower electronic states (2 atoms): 5 s on 8 vCPUs (AMD EPYC).", "HSE06-D3(BJ) single point of a molecule in the DFT code, with a search for lower electronic states (2 atoms): 14 s on 8 vCPUs (AMD EPYC).", "ωB97M-V single point of a molecule in the DFT code, with a search for lower electronic states (2 atoms): 33 s on 8 vCPUs (AMD EPYC).", "rev-vdW-DF2 single point, with a search for lower electronic states, 6 runs (82 to 84 atoms): 66 to 350 s each on 16 vCPUs (AMD EPYC, Intel Xeon).", "RPBE single point, with a search for lower electronic states, 6 runs (82 to 84 atoms): 62 to 228 s each on 16 vCPUs (AMD EPYC, Intel Xeon).", "HSE06-D3(BJ) single point, with a search for lower electronic states (82 atoms): 19 s on one H200.", "ωB97M-V single point, with a search for lower electronic states (82 atoms): 56 s on one H200.", "HSE06-D3(BJ) single point, with a search for lower electronic states, 4 runs (82 to 84 atoms): 522 to 1,058 s each on 16 vCPUs (AMD EPYC, AMD EPYC 9755, Intel Xeon).", "ωB97M-V single point, with a search for lower electronic states, 2 runs (84 atoms): 2,452 to 2,627 s each on 16 vCPUs (AMD EPYC, Intel Xeon).", "r²SCAN+rVV10 force constants by finite differences in the DFT code, 8 runs (82 to 84 atoms): 1,027 to 1,509 s each on 16 vCPUs (AMD EPYC 9755, Intel Xeon 6975P-C).", "r²SCAN+rVV10 force constants by finite differences in the DFT code (2 atoms): 20 s on 8 vCPUs (AMD EPYC).", "rev-vdW-DF2 single points on 3 structures in the DFT code, with a search for lower electronic states (84 atoms): 610 s on 16 vCPUs (Intel Xeon).", "RPBE single points on 3 structures in the DFT code, with a search for lower electronic states (84 atoms): 502 s on 16 vCPUs (AMD EPYC).", "HSE06-D3(BJ) single points on 3 structures in the DFT code, with a search for lower electronic states (84 atoms): 6,082 s on 16 vCPUs (Intel Xeon).", "search for open lines to the bond with the learned potential PET-MAD and D3(BJ) (84 atoms): 563 s on 16 vCPUs (AMD EPYC).", "search for an intact product with the learned potential PET-MAD and D3(BJ) (84 atoms): 387 s on 16 vCPUs (AMD EPYC).", "HSE06-D3(BJ) single point, with a search for lower electronic states (84 atoms): 26 s on one H100."]}